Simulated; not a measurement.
{"formula": "CuCl", "space_group": "Pa-3", "property": "spin–orbit splittings at the band edges", "method": {"name": "r²SCAN with spin–orbit coupling", "program": "dft", "known_error": "In our tests on 11 semiconductors with no atom heavier than tellurium, r²SCAN's split-off energies were typically 5% under the measured ones (in Carrier and Wei, arXiv:cond-mat/0403409), while its gaps are usually too narrow, and its spin splittings have had only one test against measurement (Sakano et al., arXiv:1205.3005)."}, "notes": ["The bands, and so the gap, were made self-consistent with spin–orbit coupling, with no atom moved.", "The crystal has an inversion, which with time reversal keeps every level twofold, so no band's spins are split.", "The remaining notes are on the crystal's structure and ground state.", "Another structure of this formula, one from Alexandria in space group I4/m, lies 49 meV per atom below the crystal.", "A real form can lie above another if it is made at high pressure or temperature. DFT can also misrank two forms, as r²SCAN puts rutile above anatase, and hcp Co above bcc.", "r²SCAN binds monovalent Cu in halides too weakly against divalent Cu and the metal, by 0.3 to 0.5 eV for each Cu atom in our tests against measurement. So it makes the real CuCl, CuBr and CuI unstable, and halides with less Cu too stable.", "r²SCAN puts Cu's and Ag's filled d levels too high, so such a compound's gap is typically 1 to 2 eV too narrow, and can close."], "values": {"r²SCAN_gap_without_the_coupling_eV": 0.85, "r²SCAN_gap_with_the_coupling_eV": 0.79, "valence_top_at": "Γ", "conduction_bottom_at": "Γ", "valence_split_off_energy_eV": 0.084, "valence_spin_splitting_meV": 0, "valence_spin_splitting_coefficient_α_eV_Å": 0, "conduction_spin_splitting_meV": 0, "conduction_spin_splitting_coefficient_α_eV_Å": 0}, "measured": ["Measured on CuCl (F-43m): band gap 3.3 eV (at the zone centre).", "Measured on CuCl (F-43m): band gap 3.42 eV (single crystal, direct).", "Measured on CuCl (F-43m): band gap 3.4 eV (direct)."], "structure": {"cell": {"a": 6.513}, "sites": [["Cu", "8c", 0.1188, 0.1188, 0.1188], ["Cl", "8c", 0.3432, 0.3432, 0.3432]], "relaxed_in": "r²SCAN", "starting_structure": "a calculated one from the Materials Project"}, "ground_state": {"method": "r²SCAN", "program": "dft", "energy_above_hull_meV_per_atom": 77, "magnetic_order": "none"}, "notes_on_the_results": {"notes": ["Without the coupling, the valence edge at Γ is a threefold level. With it, the edge there is twofold, counting spins, and a fourfold level lies 84 meV lower, which is the split-off energy. The coupling has the reverse of its sign in p orbitals, so papers often give this energy a minus sign.", "Without the coupling, the conduction edge isn't a threefold level that lies clear of the other bands, so it gets no split-off energy."]}, "run_times": {"this_property": ["r²SCAN+SOC single point with band energies (16 atoms, 54 k-points, with a search for the band edges over many further k-points): 11 s on 16 vCPUs (AMD EPYC)."]}}